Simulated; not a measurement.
{"series": "H beside an impurity on one Si site of Si₀.₇₅Ge₀.₂₅ (at Si77) in a stack of HfO₂/SiO₂ on Si₀.₇₅Ge₀.₂₅(001), by the impurity", "what_changes": "the impurity", "about": "These values are gathered from the members' own records, and the series may have further members that aren't given here. A pair of members is compared in the methods that have both. The methods disagree on it if two put it in opposite orders, each by more than any stated margin, and it's otherwise too close to tell if one is within that margin. Signs are counted likewise. A percentage is null where the mean size is within the margin. Agreement between methods doesn't show that they're right.", "quantities": [{"quantity": "the binding energy against the free atoms or radicals, in eV, with the Fermi level at mid-gap in Si₀.₇₅Ge₀.₂₅", "methods_and_checks": ["Plane-wave PAW DFT, with waves that fade out about a cutoff of 510 eV and end at 561, the one k-point (¼, ¼, ¼) and 0.01 eV of Gaussian smearing. The meta-GGA r²SCAN and the screened hybrid HSE06 each relaxed all the atoms, at a fixed lattice. The learned potential PET-MAD proposed the forms. Each defect is in its lowest held charge, and a group such as OH is whole unless a note says otherwise. A layer's band edges are calculated apart, in the same functional on a k-mesh, and lined up by the potential at its inner atoms. They are the bulk material's, and lack a thin layer's confinement, though a monolayer's are those of the lone sheet. A crystal's have r²SCAN's shift from spin–orbit coupling, which nothing else has, and a glass's lie in the tails of its bands. Against 10 measured activation energies of H₂'s reaction with dangling bonds and of the H's loss, with zero-point terms, HSE06 was 0.35 eV off on average (16% of their size). That missed our marks, but beat predicting no change between like cases. The others' mean misses were: HISS 0.36 eV (17%), r²SCAN 0.39 eV (18%). At the Si and Ge of a channel, its barriers counted from H₂ in the gas were on average 0.33 eV too low (21%), and its energies to free an H atom 0.48 eV too high (18%). Some of the measured barriers count from H₂ dissolved in the oxide, which could move that first error by 0.1 eV (6%) either way. Those are all in Si, SiGe, SiC or SiO₂, and no other material's, passivant's or step's energy was checked. r²SCAN's anharmonic X–H stretches were on average 2.6% from 12 measured ones, some of them on free surfaces. That failed our check, as it did no better between like cases than predicting no change. Against 10 measured levels of dangling bonds at Si and SiC under SiO₂, HSE06 was 0.58 eV off on average (28% of the gap). That failed our check, as it did no better between like cases than predicting no change. On Si its +1/0 levels were on average 0.31 eV too low (28%), and its 0/−1 levels 0.13 eV too high (12%). On SiC those of a C adatom over a second-layer C, which may not be the measured centre, were 2.01 eV too high (62%). Against 46 measured levels of main-group defects in bulk crystals, placed in the middle of such stacks' channels, HSE06 gave a value for 43, and was 0.13 eV off on average (7% of the gap). That missed our marks, but beat predicting no change between like cases. Against 24 measured levels of transition metals placed likewise, HSE06 was 0.18 eV off on average (13% of the gap). That passed our check. Against 9 measured levels in insulators, which are less surely assigned, HSE06 gave a value for 7, and was 0.54 eV off on average (8% of the insulator's calculated gap), mostly too low. That missed our marks, but beat predicting no change between like cases. Against 36 measured valence offsets at insulators, HSE06 was 0.73 eV off on average (36% of their size), mostly too low. That missed our marks, but beat predicting no change between like cases. HSE06's isotropic hyperfine couplings were a median of 22% from 9 measured ones. That missed our marks, but beat predicting no change between like cases. For HfO₂/SiO₂ on Si₀.₇₅Ge₀.₂₅(001), the HSE06 barrier for holes from amorphous HfO₂ into amorphous SiO₂, as a mean over its interfaces, is 0.54 eV (53%) under the median of 2 laboratories' measurements. "], "members": [{"member": "As", "note": "At mid-gap HSE06 has the charge +1 when bare, and 0 with the passivant. In HSE06's charge +2 and 0 the passivant isn't bonded to As290, as it is in the rest. A level between the two sorts moves the passivant, which may have a barrier.", "HSE06": 1.47, "HISS": 1.39, "r²SCAN": 1.6}, {"member": "Au", "note": "At mid-gap HSE06 has the charge −1 when bare, and 0 with the passivant. With the passivant: In charge 0 the atoms ended in different forms in HSE06 and r²SCAN, so part of their difference is one of structure.", "HSE06": 1.94, "HISS": 2.09, "r²SCAN": 1.99}, {"member": "B", "note": "At mid-gap HSE06 has the charge −1 when bare, and 0 with the passivant.", "HSE06": 1.72, "HISS": 1.87, "r²SCAN": 1.78}, {"member": "C", "HSE06": 2.09, "HISS": 2.19, "r²SCAN": 2.21}, {"member": "In", "note": "At mid-gap HSE06 has the charge −1 when bare, and 0 with the passivant. Bare: In HSE06's charge 0 the unpaired carrier is diffuse, with 42% of its spin near the defect and at most 8% on any atom, and the level 0/−1 lies near or past a band edge. So that may be a shallow state which this small cell confines, and whose depth it can't give.", "HSE06": 1.85, "HISS": 1.95, "r²SCAN": 1.89}, {"member": "N", "HSE06": 3.1, "HISS": 3.16, "r²SCAN": 3.11}, {"member": "P", "note": "At mid-gap HSE06 has the charge +1 when bare, and 0 with the passivant. In HSE06's charge +2 and 0 the passivant isn't bonded to P290, as it is in the rest. A level between the two sorts moves the passivant, which may have a barrier.", "HSE06": 1.64, "HISS": 1.54, "r²SCAN": 1.82}, {"member": "Pt", "note": "At mid-gap HSE06 has the charge 0 when bare, and −1 with the passivant. With the passivant: In charge +1 the atoms ended in different forms in HSE06 and r²SCAN, so part of their difference is one of structure.", "HSE06": 2.46, "HISS": 2.47, "r²SCAN": 2.49}, {"member": "S", "note": "At mid-gap HSE06 has the charge +1 when bare, and +1 with the passivant. With the passivant: In HSE06 these atoms have left their sites in the clean stack, by up to 1.8 Å: in charge −1, S290. The energies and levels of such a charge include that rearrangement.", "HSE06": 2.83, "HISS": 2.9, "r²SCAN": 2.83}, {"member": "Ti", "note": "At mid-gap HSE06 has the charge 0 when bare, and −1 with the passivant. In HSE06's charge +1 and 0 the passivant isn't bonded to Ti290, as it is in the rest. A level between the two sorts moves the passivant, which may have a barrier. With the passivant: In HSE06 these atoms have left their sites in the clean stack, by up to 2.1 Å: in charge +1 and 0, Ti290. The energies and levels of such a charge include that rearrangement.", "HSE06": 2.2, "HISS": 2.03, "r²SCAN": 2.25}], "agreement": {"margin": 0.05, "all methods": {"on_each_member's_sign": {"agree": 10, "disagree": 0}, "on_each_pair's_order": {"agree": 42, "disagree": 2, "too_close_to_tell": 1}}, "HISS against HSE06": {"on_each_member's_sign": {"agree": 10, "disagree": 0}, "on_each_pair's_order": {"agree": 43, "disagree": 2}, "mean_difference": 0.029, "mean_absolute_difference_as_percent_of_the_mean_size": 4.6, "mean_absolute_difference_in_changes_between_members_as_percent_of_their_mean_size": 20.8}, "r²SCAN against HSE06": {"on_each_member's_sign": {"agree": 10, "disagree": 0}, "on_each_pair's_order": {"agree": 43, "disagree": 0, "too_close_to_tell": 2}, "mean_difference": 0.067, "mean_absolute_difference_as_percent_of_the_mean_size": 3.1, "mean_absolute_difference_in_changes_between_members_as_percent_of_their_mean_size": 10.6}}}, {"quantity": "the energy that passivation takes up, in eV, with atoms exchanged with their elements and the Fermi level at mid-gap in Si₀.₇₅Ge₀.₂₅", "methods_and_checks": ["Plane-wave PAW DFT, with waves that fade out about a cutoff of 510 eV and end at 561, the one k-point (¼, ¼, ¼) and 0.01 eV of Gaussian smearing. The meta-GGA r²SCAN and the screened hybrid HSE06 each relaxed all the atoms, at a fixed lattice. The learned potential PET-MAD proposed the forms. Each defect is in its lowest held charge, and a group such as OH is whole unless a note says otherwise. A layer's band edges are calculated apart, in the same functional on a k-mesh, and lined up by the potential at its inner atoms. They are the bulk material's, and lack a thin layer's confinement, though a monolayer's are those of the lone sheet. A crystal's have r²SCAN's shift from spin–orbit coupling, which nothing else has, and a glass's lie in the tails of its bands. Against 10 measured activation energies of H₂'s reaction with dangling bonds and of the H's loss, with zero-point terms, HSE06 was 0.35 eV off on average (16% of their size). That missed our marks, but beat predicting no change between like cases. The others' mean misses were: HISS 0.36 eV (17%), r²SCAN 0.39 eV (18%). At the Si and Ge of a channel, its barriers counted from H₂ in the gas were on average 0.33 eV too low (21%), and its energies to free an H atom 0.48 eV too high (18%). Some of the measured barriers count from H₂ dissolved in the oxide, which could move that first error by 0.1 eV (6%) either way. Those are all in Si, SiGe, SiC or SiO₂, and no other material's, passivant's or step's energy was checked. r²SCAN's anharmonic X–H stretches were on average 2.6% from 12 measured ones, some of them on free surfaces. That failed our check, as it did no better between like cases than predicting no change. Against 10 measured levels of dangling bonds at Si and SiC under SiO₂, HSE06 was 0.58 eV off on average (28% of the gap). That failed our check, as it did no better between like cases than predicting no change. On Si its +1/0 levels were on average 0.31 eV too low (28%), and its 0/−1 levels 0.13 eV too high (12%). On SiC those of a C adatom over a second-layer C, which may not be the measured centre, were 2.01 eV too high (62%). Against 46 measured levels of main-group defects in bulk crystals, placed in the middle of such stacks' channels, HSE06 gave a value for 43, and was 0.13 eV off on average (7% of the gap). That missed our marks, but beat predicting no change between like cases. Against 24 measured levels of transition metals placed likewise, HSE06 was 0.18 eV off on average (13% of the gap). That passed our check. Against 9 measured levels in insulators, which are less surely assigned, HSE06 gave a value for 7, and was 0.54 eV off on average (8% of the insulator's calculated gap), mostly too low. That missed our marks, but beat predicting no change between like cases. Against 36 measured valence offsets at insulators, HSE06 was 0.73 eV off on average (36% of their size), mostly too low. That missed our marks, but beat predicting no change between like cases. HSE06's isotropic hyperfine couplings were a median of 22% from 9 measured ones. That missed our marks, but beat predicting no change between like cases. For HfO₂/SiO₂ on Si₀.₇₅Ge₀.₂₅(001), the HSE06 barrier for holes from amorphous HfO₂ into amorphous SiO₂, as a mean over its interfaces, is 0.54 eV (53%) under the median of 2 laboratories' measurements. "], "members": [{"member": "As", "note": "At mid-gap HSE06 has the charge +1 when bare, and 0 with the passivant. In HSE06's charge +2 and 0 the passivant isn't bonded to As290, as it is in the rest. A level between the two sorts moves the passivant, which may have a barrier.", "HSE06": 0.79, "HISS": 0.87, "r²SCAN": 0.73}, {"member": "Au", "note": "At mid-gap HSE06 has the charge −1 when bare, and 0 with the passivant. With the passivant: In charge 0 the atoms ended in different forms in HSE06 and r²SCAN, so part of their difference is one of structure.", "HSE06": 0.32, "HISS": 0.17, "r²SCAN": 0.34}, {"member": "B", "note": "At mid-gap HSE06 has the charge −1 when bare, and 0 with the passivant.", "HSE06": 0.55, "HISS": 0.39, "r²SCAN": 0.56}, {"member": "C", "HSE06": 0.17, "HISS": 0.08, "r²SCAN": 0.12}, {"member": "In", "note": "At mid-gap HSE06 has the charge −1 when bare, and 0 with the passivant. Bare: In HSE06's charge 0 the unpaired carrier is diffuse, with 42% of its spin near the defect and at most 8% on any atom, and the level 0/−1 lies near or past a band edge. So that may be a shallow state which this small cell confines, and whose depth it can't give.", "HSE06": 0.41, "HISS": 0.31, "r²SCAN": 0.44}, {"member": "N", "HSE06": -0.84, "HISS": -0.9, "r²SCAN": -0.78}, {"member": "P", "note": "At mid-gap HSE06 has the charge +1 when bare, and 0 with the passivant. In HSE06's charge +2 and 0 the passivant isn't bonded to P290, as it is in the rest. A level between the two sorts moves the passivant, which may have a barrier.", "HSE06": 0.62, "HISS": 0.73, "r²SCAN": 0.51}, {"member": "Pt", "note": "At mid-gap HSE06 has the charge 0 when bare, and −1 with the passivant. With the passivant: In charge +1 the atoms ended in different forms in HSE06 and r²SCAN, so part of their difference is one of structure.", "HSE06": -0.19, "HISS": -0.21, "r²SCAN": -0.15}, {"member": "S", "note": "At mid-gap HSE06 has the charge +1 when bare, and +1 with the passivant. With the passivant: In HSE06 these atoms have left their sites in the clean stack, by up to 1.8 Å: in charge −1, S290. The energies and levels of such a charge include that rearrangement.", "HSE06": -0.57, "r²SCAN": -0.5}, {"member": "Ti", "note": "At mid-gap HSE06 has the charge 0 when bare, and −1 with the passivant. In HSE06's charge +1 and 0 the passivant isn't bonded to Ti290, as it is in the rest. A level between the two sorts moves the passivant, which may have a barrier. With the passivant: In HSE06 these atoms have left their sites in the clean stack, by up to 2.1 Å: in charge +1 and 0, Ti290. The energies and levels of such a charge include that rearrangement.", "HSE06": 0.07, "HISS": 0.23, "r²SCAN": 0.09}]}, {"quantity": "the level +2/+1 with the passivant, in eV over the valence edge of Si₀.₇₅Ge₀.₂₅", "methods_and_checks": ["Plane-wave PAW DFT, with waves that fade out about a cutoff of 510 eV and end at 561, the one k-point (¼, ¼, ¼) and 0.01 eV of Gaussian smearing. The meta-GGA r²SCAN and the screened hybrid HSE06 each relaxed all the atoms, at a fixed lattice. The learned potential PET-MAD proposed the forms. Each defect is in its lowest held charge, and a group such as OH is whole unless a note says otherwise. A layer's band edges are calculated apart, in the same functional on a k-mesh, and lined up by the potential at its inner atoms. They are the bulk material's, and lack a thin layer's confinement, though a monolayer's are those of the lone sheet. A crystal's have r²SCAN's shift from spin–orbit coupling, which nothing else has, and a glass's lie in the tails of its bands. Against 10 measured activation energies of H₂'s reaction with dangling bonds and of the H's loss, with zero-point terms, HSE06 was 0.35 eV off on average (16% of their size). That missed our marks, but beat predicting no change between like cases. The others' mean misses were: HISS 0.36 eV (17%), r²SCAN 0.39 eV (18%). At the Si and Ge of a channel, its barriers counted from H₂ in the gas were on average 0.33 eV too low (21%), and its energies to free an H atom 0.48 eV too high (18%). Some of the measured barriers count from H₂ dissolved in the oxide, which could move that first error by 0.1 eV (6%) either way. Those are all in Si, SiGe, SiC or SiO₂, and no other material's, passivant's or step's energy was checked. r²SCAN's anharmonic X–H stretches were on average 2.6% from 12 measured ones, some of them on free surfaces. That failed our check, as it did no better between like cases than predicting no change. Against 10 measured levels of dangling bonds at Si and SiC under SiO₂, HSE06 was 0.58 eV off on average (28% of the gap). That failed our check, as it did no better between like cases than predicting no change. On Si its +1/0 levels were on average 0.31 eV too low (28%), and its 0/−1 levels 0.13 eV too high (12%). On SiC those of a C adatom over a second-layer C, which may not be the measured centre, were 2.01 eV too high (62%). Against 46 measured levels of main-group defects in bulk crystals, placed in the middle of such stacks' channels, HSE06 gave a value for 43, and was 0.13 eV off on average (7% of the gap). That missed our marks, but beat predicting no change between like cases. Against 24 measured levels of transition metals placed likewise, HSE06 was 0.18 eV off on average (13% of the gap). That passed our check. Against 9 measured levels in insulators, which are less surely assigned, HSE06 gave a value for 7, and was 0.54 eV off on average (8% of the insulator's calculated gap), mostly too low. That missed our marks, but beat predicting no change between like cases. Against 36 measured valence offsets at insulators, HSE06 was 0.73 eV off on average (36% of their size), mostly too low. That missed our marks, but beat predicting no change between like cases. HSE06's isotropic hyperfine couplings were a median of 22% from 9 measured ones. That missed our marks, but beat predicting no change between like cases. For HfO₂/SiO₂ on Si₀.₇₅Ge₀.₂₅(001), the HSE06 barrier for holes from amorphous HfO₂ into amorphous SiO₂, as a mean over its interfaces, is 0.54 eV (53%) under the median of 2 laboratories' measurements. "], "members": [{"member": "As", "note": "In HSE06 these two charges are never the lowest together. In HSE06's charge +2 and 0 the passivant isn't bonded to As290, as it is in the rest. A level between the two sorts moves the passivant, which may have a barrier.", "HSE06": 0.03, "HISS": 0.16, "TASK": -0.23, "r²SCAN": -0.22}, {"member": "P", "note": "In HSE06 these two charges are never the lowest together. In HSE06's charge +2 and 0 the passivant isn't bonded to P290, as it is in the rest. A level between the two sorts moves the passivant, which may have a barrier.", "HSE06": 0.15, "HISS": 0.28, "TASK": -0.07, "r²SCAN": -0.09}], "agreement": {"margin": 0.05, "HISS against HSE06": {"on_each_member's_sign": {"agree": 1, "disagree": 0, "too_close_to_tell": 1}, "on_each_pair's_order": {"agree": 1, "disagree": 0}, "mean_difference": 0.13, "mean_absolute_difference_as_percent_of_the_mean_size": 144.4, "mean_absolute_difference_in_changes_between_members_as_percent_of_their_mean_size": 0.0}, "TASK against HSE06": {"on_each_member's_sign": {"agree": 0, "disagree": 1, "too_close_to_tell": 1}, "on_each_pair's_order": {"agree": 1, "disagree": 0}, "mean_difference": -0.24, "mean_absolute_difference_as_percent_of_the_mean_size": 266.7, "mean_absolute_difference_in_changes_between_members_as_percent_of_their_mean_size": 33.3}, "r²SCAN against HSE06": {"on_each_member's_sign": {"agree": 0, "disagree": 1, "too_close_to_tell": 1}, "on_each_pair's_order": {"agree": 1, "disagree": 0}, "mean_difference": -0.245, "mean_absolute_difference_as_percent_of_the_mean_size": 272.2, "mean_absolute_difference_in_changes_between_members_as_percent_of_their_mean_size": 8.3}}}, {"quantity": "the level +2/0 with the passivant, in eV over the valence edge of Si₀.₇₅Ge₀.₂₅", "methods_and_checks": ["Plane-wave PAW DFT, with waves that fade out about a cutoff of 510 eV and end at 561, the one k-point (¼, ¼, ¼) and 0.01 eV of Gaussian smearing. The meta-GGA r²SCAN and the screened hybrid HSE06 each relaxed all the atoms, at a fixed lattice. The learned potential PET-MAD proposed the forms. Each defect is in its lowest held charge, and a group such as OH is whole unless a note says otherwise. A layer's band edges are calculated apart, in the same functional on a k-mesh, and lined up by the potential at its inner atoms. They are the bulk material's, and lack a thin layer's confinement, though a monolayer's are those of the lone sheet. A crystal's have r²SCAN's shift from spin–orbit coupling, which nothing else has, and a glass's lie in the tails of its bands. Against 10 measured activation energies of H₂'s reaction with dangling bonds and of the H's loss, with zero-point terms, HSE06 was 0.35 eV off on average (16% of their size). That missed our marks, but beat predicting no change between like cases. The others' mean misses were: HISS 0.36 eV (17%), r²SCAN 0.39 eV (18%). At the Si and Ge of a channel, its barriers counted from H₂ in the gas were on average 0.33 eV too low (21%), and its energies to free an H atom 0.48 eV too high (18%). Some of the measured barriers count from H₂ dissolved in the oxide, which could move that first error by 0.1 eV (6%) either way. Those are all in Si, SiGe, SiC or SiO₂, and no other material's, passivant's or step's energy was checked. r²SCAN's anharmonic X–H stretches were on average 2.6% from 12 measured ones, some of them on free surfaces. That failed our check, as it did no better between like cases than predicting no change. Against 10 measured levels of dangling bonds at Si and SiC under SiO₂, HSE06 was 0.58 eV off on average (28% of the gap). That failed our check, as it did no better between like cases than predicting no change. On Si its +1/0 levels were on average 0.31 eV too low (28%), and its 0/−1 levels 0.13 eV too high (12%). On SiC those of a C adatom over a second-layer C, which may not be the measured centre, were 2.01 eV too high (62%). Against 46 measured levels of main-group defects in bulk crystals, placed in the middle of such stacks' channels, HSE06 gave a value for 43, and was 0.13 eV off on average (7% of the gap). That missed our marks, but beat predicting no change between like cases. Against 24 measured levels of transition metals placed likewise, HSE06 was 0.18 eV off on average (13% of the gap). That passed our check. Against 9 measured levels in insulators, which are less surely assigned, HSE06 gave a value for 7, and was 0.54 eV off on average (8% of the insulator's calculated gap), mostly too low. That missed our marks, but beat predicting no change between like cases. Against 36 measured valence offsets at insulators, HSE06 was 0.73 eV off on average (36% of their size), mostly too low. That missed our marks, but beat predicting no change between like cases. HSE06's isotropic hyperfine couplings were a median of 22% from 9 measured ones. That missed our marks, but beat predicting no change between like cases. For HfO₂/SiO₂ on Si₀.₇₅Ge₀.₂₅(001), the HSE06 barrier for holes from amorphous HfO₂ into amorphous SiO₂, as a mean over its interfaces, is 0.54 eV (53%) under the median of 2 laboratories' measurements. "], "members": [{"member": "As", "note": "In HSE06's charge +2 and 0 the passivant isn't bonded to As290, as it is in the rest. A level between the two sorts moves the passivant, which may have a barrier.", "HSE06": -0.08, "HISS": 0.06, "TASK": -0.3, "r²SCAN": -0.26}, {"member": "P", "note": "In HSE06's charge +2 and 0 the passivant isn't bonded to P290, as it is in the rest. A level between the two sorts moves the passivant, which may have a barrier.", "HSE06": -0.15, "HISS": 0.01, "TASK": -0.41, "r²SCAN": -0.36}], "agreement": {"margin": 0.05, "HISS against HSE06": {"on_each_member's_sign": {"agree": 0, "disagree": 1, "too_close_to_tell": 1}, "on_each_pair's_order": {"agree": 0, "disagree": 0, "too_close_to_tell": 1}, "mean_difference": 0.15, "mean_absolute_difference_as_percent_of_the_mean_size": 130.4, "mean_absolute_difference_in_changes_between_members_as_percent_of_their_mean_size": 28.6}, "TASK against HSE06": {"on_each_member's_sign": {"agree": 2, "disagree": 0}, "on_each_pair's_order": {"agree": 1, "disagree": 0}, "mean_difference": -0.24, "mean_absolute_difference_as_percent_of_the_mean_size": 208.7, "mean_absolute_difference_in_changes_between_members_as_percent_of_their_mean_size": 57.1}, "r²SCAN against HSE06": {"on_each_member's_sign": {"agree": 2, "disagree": 0}, "on_each_pair's_order": {"agree": 1, "disagree": 0}, "mean_difference": -0.195, "mean_absolute_difference_as_percent_of_the_mean_size": 169.6, "mean_absolute_difference_in_changes_between_members_as_percent_of_their_mean_size": 42.9}}}, {"quantity": "the level +1/0 with the passivant, in eV over the valence edge of Si₀.₇₅Ge₀.₂₅", "methods_and_checks": ["Plane-wave PAW DFT, with waves that fade out about a cutoff of 510 eV and end at 561, the one k-point (¼, ¼, ¼) and 0.01 eV of Gaussian smearing. The meta-GGA r²SCAN and the screened hybrid HSE06 each relaxed all the atoms, at a fixed lattice. The learned potential PET-MAD proposed the forms. Each defect is in its lowest held charge, and a group such as OH is whole unless a note says otherwise. A layer's band edges are calculated apart, in the same functional on a k-mesh, and lined up by the potential at its inner atoms. They are the bulk material's, and lack a thin layer's confinement, though a monolayer's are those of the lone sheet. A crystal's have r²SCAN's shift from spin–orbit coupling, which nothing else has, and a glass's lie in the tails of its bands. Against 10 measured activation energies of H₂'s reaction with dangling bonds and of the H's loss, with zero-point terms, HSE06 was 0.35 eV off on average (16% of their size). That missed our marks, but beat predicting no change between like cases. The others' mean misses were: HISS 0.36 eV (17%), r²SCAN 0.39 eV (18%). At the Si and Ge of a channel, its barriers counted from H₂ in the gas were on average 0.33 eV too low (21%), and its energies to free an H atom 0.48 eV too high (18%). Some of the measured barriers count from H₂ dissolved in the oxide, which could move that first error by 0.1 eV (6%) either way. Those are all in Si, SiGe, SiC or SiO₂, and no other material's, passivant's or step's energy was checked. r²SCAN's anharmonic X–H stretches were on average 2.6% from 12 measured ones, some of them on free surfaces. That failed our check, as it did no better between like cases than predicting no change. Against 10 measured levels of dangling bonds at Si and SiC under SiO₂, HSE06 was 0.58 eV off on average (28% of the gap). That failed our check, as it did no better between like cases than predicting no change. On Si its +1/0 levels were on average 0.31 eV too low (28%), and its 0/−1 levels 0.13 eV too high (12%). On SiC those of a C adatom over a second-layer C, which may not be the measured centre, were 2.01 eV too high (62%). Against 46 measured levels of main-group defects in bulk crystals, placed in the middle of such stacks' channels, HSE06 gave a value for 43, and was 0.13 eV off on average (7% of the gap). That missed our marks, but beat predicting no change between like cases. Against 24 measured levels of transition metals placed likewise, HSE06 was 0.18 eV off on average (13% of the gap). That passed our check. Against 9 measured levels in insulators, which are less surely assigned, HSE06 gave a value for 7, and was 0.54 eV off on average (8% of the insulator's calculated gap), mostly too low. That missed our marks, but beat predicting no change between like cases. Against 36 measured valence offsets at insulators, HSE06 was 0.73 eV off on average (36% of their size), mostly too low. That missed our marks, but beat predicting no change between like cases. HSE06's isotropic hyperfine couplings were a median of 22% from 9 measured ones. That missed our marks, but beat predicting no change between like cases. For HfO₂/SiO₂ on Si₀.₇₅Ge₀.₂₅(001), the HSE06 barrier for holes from amorphous HfO₂ into amorphous SiO₂, as a mean over its interfaces, is 0.54 eV (53%) under the median of 2 laboratories' measurements. "], "members": [{"member": "As", "note": "In HSE06 these two charges are never the lowest together. In HSE06's charge +2 and 0 the passivant isn't bonded to As290, as it is in the rest. A level between the two sorts moves the passivant, which may have a barrier.", "HSE06": -0.19, "HISS": -0.03, "TASK": -0.36, "r²SCAN": -0.3}, {"member": "Au", "note": "With the passivant: In charge 0 the atoms ended in different forms in HSE06 and r²SCAN, so part of their difference is one of structure.", "HSE06": -0.22, "HISS": -0.2, "TASK": -0.35, "r²SCAN": -0.29}, {"member": "P", "note": "In HSE06 these two charges are never the lowest together. In HSE06's charge +2 and 0 the passivant isn't bonded to P290, as it is in the rest. A level between the two sorts moves the passivant, which may have a barrier.", "HSE06": -0.44, "HISS": -0.26, "TASK": -0.75, "r²SCAN": -0.62}, {"member": "Pt", "note": "With the passivant: In charge +1 the atoms ended in different forms in HSE06 and r²SCAN, so part of their difference is one of structure.", "HSE06": -0.02, "HISS": 0.06, "TASK": -0.13, "r²SCAN": -0.15}, {"member": "S", "note": "With the passivant: In HSE06 these atoms have left their sites in the clean stack, by up to 1.8 Å: in charge −1, S290. The energies and levels of such a charge include that rearrangement.", "HSE06": 0.72, "HISS": 0.91, "TASK": 0.51, "r²SCAN": 0.41}, {"member": "Ti", "note": "In HSE06's charge +1 and 0 the passivant isn't bonded to Ti290, as it is in the rest. A level between the two sorts moves the passivant, which may have a barrier. With the passivant: In HSE06 these atoms have left their sites in the clean stack, by up to 2.1 Å: in charge +1 and 0, Ti290. The energies and levels of such a charge include that rearrangement.", "HSE06": 0.28, "HISS": 0.27, "TASK": 0.23, "r²SCAN": 0.19}], "agreement": {"margin": 0.05, "HISS against HSE06": {"on_each_member's_sign": {"agree": 4, "disagree": 0, "too_close_to_tell": 2}, "on_each_pair's_order": {"agree": 14, "disagree": 0, "too_close_to_tell": 1}, "mean_difference": 0.103, "mean_absolute_difference_as_percent_of_the_mean_size": 34.2, "mean_absolute_difference_in_changes_between_members_as_percent_of_their_mean_size": 20.9}, "TASK against HSE06": {"on_each_member's_sign": {"agree": 5, "disagree": 0, "too_close_to_tell": 1}, "on_each_pair's_order": {"agree": 14, "disagree": 0, "too_close_to_tell": 1}, "mean_difference": -0.163, "mean_absolute_difference_as_percent_of_the_mean_size": 52.4, "mean_absolute_difference_in_changes_between_members_as_percent_of_their_mean_size": 22.0}, "r²SCAN against HSE06": {"on_each_member's_sign": {"agree": 5, "disagree": 0, "too_close_to_tell": 1}, "on_each_pair's_order": {"agree": 14, "disagree": 0, "too_close_to_tell": 1}, "mean_difference": -0.148, "mean_absolute_difference_as_percent_of_the_mean_size": 47.6, "mean_absolute_difference_in_changes_between_members_as_percent_of_their_mean_size": 19.9}}}, {"quantity": "the level 0/−1 with the passivant, in eV over the valence edge of Si₀.₇₅Ge₀.₂₅", "methods_and_checks": ["Plane-wave PAW DFT, with waves that fade out about a cutoff of 510 eV and end at 561, the one k-point (¼, ¼, ¼) and 0.01 eV of Gaussian smearing. The meta-GGA r²SCAN and the screened hybrid HSE06 each relaxed all the atoms, at a fixed lattice. The learned potential PET-MAD proposed the forms. Each defect is in its lowest held charge, and a group such as OH is whole unless a note says otherwise. A layer's band edges are calculated apart, in the same functional on a k-mesh, and lined up by the potential at its inner atoms. They are the bulk material's, and lack a thin layer's confinement, though a monolayer's are those of the lone sheet. A crystal's have r²SCAN's shift from spin–orbit coupling, which nothing else has, and a glass's lie in the tails of its bands. Against 10 measured activation energies of H₂'s reaction with dangling bonds and of the H's loss, with zero-point terms, HSE06 was 0.35 eV off on average (16% of their size). That missed our marks, but beat predicting no change between like cases. The others' mean misses were: HISS 0.36 eV (17%), r²SCAN 0.39 eV (18%). At the Si and Ge of a channel, its barriers counted from H₂ in the gas were on average 0.33 eV too low (21%), and its energies to free an H atom 0.48 eV too high (18%). Some of the measured barriers count from H₂ dissolved in the oxide, which could move that first error by 0.1 eV (6%) either way. Those are all in Si, SiGe, SiC or SiO₂, and no other material's, passivant's or step's energy was checked. r²SCAN's anharmonic X–H stretches were on average 2.6% from 12 measured ones, some of them on free surfaces. That failed our check, as it did no better between like cases than predicting no change. Against 10 measured levels of dangling bonds at Si and SiC under SiO₂, HSE06 was 0.58 eV off on average (28% of the gap). That failed our check, as it did no better between like cases than predicting no change. On Si its +1/0 levels were on average 0.31 eV too low (28%), and its 0/−1 levels 0.13 eV too high (12%). On SiC those of a C adatom over a second-layer C, which may not be the measured centre, were 2.01 eV too high (62%). Against 46 measured levels of main-group defects in bulk crystals, placed in the middle of such stacks' channels, HSE06 gave a value for 43, and was 0.13 eV off on average (7% of the gap). That missed our marks, but beat predicting no change between like cases. Against 24 measured levels of transition metals placed likewise, HSE06 was 0.18 eV off on average (13% of the gap). That passed our check. Against 9 measured levels in insulators, which are less surely assigned, HSE06 gave a value for 7, and was 0.54 eV off on average (8% of the insulator's calculated gap), mostly too low. That missed our marks, but beat predicting no change between like cases. Against 36 measured valence offsets at insulators, HSE06 was 0.73 eV off on average (36% of their size), mostly too low. That missed our marks, but beat predicting no change between like cases. HSE06's isotropic hyperfine couplings were a median of 22% from 9 measured ones. That missed our marks, but beat predicting no change between like cases. For HfO₂/SiO₂ on Si₀.₇₅Ge₀.₂₅(001), the HSE06 barrier for holes from amorphous HfO₂ into amorphous SiO₂, as a mean over its interfaces, is 0.54 eV (53%) under the median of 2 laboratories' measurements. "], "members": [{"member": "Au", "note": "With the passivant: In charge 0 the atoms ended in different forms in HSE06 and r²SCAN, so part of their difference is one of structure.", "HSE06": 0.53, "HISS": 0.66, "TASK": 0.42, "r²SCAN": 0.38}, {"member": "B", "HSE06": 0.93, "HISS": 1.21, "TASK": 0.84, "r²SCAN": 0.64}, {"member": "C", "HSE06": 0.69, "HISS": 0.99, "TASK": 0.57, "r²SCAN": 0.46}, {"member": "Pt", "note": "With the passivant: In charge +1 the atoms ended in different forms in HSE06 and r²SCAN, so part of their difference is one of structure.", "HSE06": 0.21, "HISS": 0.38, "TASK": 0.14, "r²SCAN": 0.07}, {"member": "S", "note": "With the passivant: In HSE06 these atoms have left their sites in the clean stack, by up to 1.8 Å: in charge −1, S290. The energies and levels of such a charge include that rearrangement.", "HSE06": 0.88, "HISS": 1.17, "TASK": 0.76, "r²SCAN": 0.67}, {"member": "Ti", "note": "In HSE06's charge +1 and 0 the passivant isn't bonded to Ti290, as it is in the rest. A level between the two sorts moves the passivant, which may have a barrier. With the passivant: In HSE06 these atoms have left their sites in the clean stack, by up to 2.1 Å: in charge +1 and 0, Ti290. The energies and levels of such a charge include that rearrangement.", "HSE06": 0.4, "HISS": 0.57, "TASK": 0.16, "r²SCAN": 0.17}], "agreement": {"margin": 0.05, "HISS against HSE06": {"on_each_member's_sign": {"agree": 6, "disagree": 0}, "on_each_pair's_order": {"agree": 14, "disagree": 0, "too_close_to_tell": 1}, "mean_difference": 0.223, "mean_absolute_difference_as_percent_of_the_mean_size": 36.8, "mean_absolute_difference_in_changes_between_members_as_percent_of_their_mean_size": 25.4}, "TASK against HSE06": {"on_each_member's_sign": {"agree": 6, "disagree": 0}, "on_each_pair's_order": {"agree": 13, "disagree": 0, "too_close_to_tell": 2}, "mean_difference": -0.125, "mean_absolute_difference_as_percent_of_the_mean_size": 20.6, "mean_absolute_difference_in_changes_between_members_as_percent_of_their_mean_size": 18.3}, "r²SCAN against HSE06": {"on_each_member's_sign": {"agree": 6, "disagree": 0}, "on_each_pair's_order": {"agree": 14, "disagree": 0, "too_close_to_tell": 1}, "mean_difference": -0.208, "mean_absolute_difference_as_percent_of_the_mean_size": 34.3, "mean_absolute_difference_in_changes_between_members_as_percent_of_their_mean_size": 19.4}}}, {"quantity": "the level −1/−2 with the passivant, in eV over the valence edge of Si₀.₇₅Ge₀.₂₅", "methods_and_checks": ["Plane-wave PAW DFT, with waves that fade out about a cutoff of 510 eV and end at 561, the one k-point (¼, ¼, ¼) and 0.01 eV of Gaussian smearing. The meta-GGA r²SCAN and the screened hybrid HSE06 each relaxed all the atoms, at a fixed lattice. The learned potential PET-MAD proposed the forms. Each defect is in its lowest held charge, and a group such as OH is whole unless a note says otherwise. A layer's band edges are calculated apart, in the same functional on a k-mesh, and lined up by the potential at its inner atoms. They are the bulk material's, and lack a thin layer's confinement, though a monolayer's are those of the lone sheet. A crystal's have r²SCAN's shift from spin–orbit coupling, which nothing else has, and a glass's lie in the tails of its bands. Against 10 measured activation energies of H₂'s reaction with dangling bonds and of the H's loss, with zero-point terms, HSE06 was 0.35 eV off on average (16% of their size). That missed our marks, but beat predicting no change between like cases. The others' mean misses were: HISS 0.36 eV (17%), r²SCAN 0.39 eV (18%). At the Si and Ge of a channel, its barriers counted from H₂ in the gas were on average 0.33 eV too low (21%), and its energies to free an H atom 0.48 eV too high (18%). Some of the measured barriers count from H₂ dissolved in the oxide, which could move that first error by 0.1 eV (6%) either way. Those are all in Si, SiGe, SiC or SiO₂, and no other material's, passivant's or step's energy was checked. r²SCAN's anharmonic X–H stretches were on average 2.6% from 12 measured ones, some of them on free surfaces. That failed our check, as it did no better between like cases than predicting no change. Against 10 measured levels of dangling bonds at Si and SiC under SiO₂, HSE06 was 0.58 eV off on average (28% of the gap). That failed our check, as it did no better between like cases than predicting no change. On Si its +1/0 levels were on average 0.31 eV too low (28%), and its 0/−1 levels 0.13 eV too high (12%). On SiC those of a C adatom over a second-layer C, which may not be the measured centre, were 2.01 eV too high (62%). Against 46 measured levels of main-group defects in bulk crystals, placed in the middle of such stacks' channels, HSE06 gave a value for 43, and was 0.13 eV off on average (7% of the gap). That missed our marks, but beat predicting no change between like cases. Against 24 measured levels of transition metals placed likewise, HSE06 was 0.18 eV off on average (13% of the gap). That passed our check. Against 9 measured levels in insulators, which are less surely assigned, HSE06 gave a value for 7, and was 0.54 eV off on average (8% of the insulator's calculated gap), mostly too low. That missed our marks, but beat predicting no change between like cases. Against 36 measured valence offsets at insulators, HSE06 was 0.73 eV off on average (36% of their size), mostly too low. That missed our marks, but beat predicting no change between like cases. HSE06's isotropic hyperfine couplings were a median of 22% from 9 measured ones. That missed our marks, but beat predicting no change between like cases. For HfO₂/SiO₂ on Si₀.₇₅Ge₀.₂₅(001), the HSE06 barrier for holes from amorphous HfO₂ into amorphous SiO₂, as a mean over its interfaces, is 0.54 eV (53%) under the median of 2 laboratories' measurements. "], "members": [{"member": "Au", "note": "With the passivant: In charge 0 the atoms ended in different forms in HSE06 and r²SCAN, so part of their difference is one of structure.", "HSE06": 0.96, "HISS": 1.25, "TASK": 1.01}, {"member": "Pt", "note": "With the passivant: In charge +1 the atoms ended in different forms in HSE06 and r²SCAN, so part of their difference is one of structure.", "HSE06": 1.18, "HISS": 1.39, "TASK": 1.16}]}]}